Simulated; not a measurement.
{"material": "amorphous Hf₇₁Al₂₉ oxide", "nominal_atomic_percent": {"Al": 10.16, "Hf": 24.87, "O": 64.97}, "how_its_cells_were_made": "The learned potential PET-MAD-S 1.6 cooled 6 melts of about 99 atoms (starting temperature 4200 to 4500 K) at 92 to 98 K/ps, with its pressure corrected to DFT's, to 45% of their starting temperature, and then to 300 K in a few ps. VASP, in r²SCAN+rVV10 without spin, then relaxed each glass's atoms and volume at 0 K. Springs kept the hot anions from pairing. So fast a quench leaves more disorder than a real glass has, and the composition may really crystallise or unmix.", "cell": "Number 3 of 6. One cell's values scatter about the glass's.", "atoms_in_the_cell": {"Al": 10, "Hf": 25, "O": 65}, "structure": {"method": "A learned potential's quench, last relaxed in r²SCAN+rVV10 by our DFT code.", "cubic_cell_side_angstrom": 10.535, "positions_angstrom": {"Al": [[5.09, 7.12, 5.69], [9.19, 5.66, 4.81], [3.41, 2.36, 7.53], [3.58, 5.73, 7.77], [3.04, 2.04, 4.63], [1.13, 4.13, 3.24], [0.24, 8.1, 3.14], [0.52, 0.78, 9.93], [1.98, 2.43, 0.86], [5.61, 4.04, 9.18]], "Hf": [[5.33, 7.17, 9.93], [0.68, 7.42, 6.28], [0.31, 0.64, 2.62], [5.1, 0.87, 9.64], [5.43, 10.4, 6.18], [8.23, 1.19, 5.16], [7.94, 1.79, 0.5], [0.07, 7.4, 10.17], [5.83, 3.74, 5.66], [3.12, 9.49, 1.08], [5.11, 3.37, 1.86], [8.15, 8.71, 5.12], [1.39, 4.21, 6.49], [8.26, 3.61, 3.11], [10.08, 4.18, 9.95], [6.22, 6.4, 2.79], [5.5, 0.47, 2.91], [8.22, 9.67, 8.53], [8.19, 8.76, 1.59], [8.57, 3.48, 7.33], [0.53, 0.52, 6.88], [2.57, 9.0, 8.46], [2.95, 5.58, 0.83], [2.77, 9.42, 4.4], [7.77, 6.66, 7.9]], "O": [[6.69, 8.25, 8.76], [0.86, 2.61, 10.04], [4.28, 8.7, 5.78], [1.99, 3.55, 4.63], [7.42, 10.23, 6.74], [0.03, 5.56, 5.91], [1.77, 0.36, 8.67], [4.84, 6.81, 4.01], [4.22, 5.32, 9.48], [8.18, 5.36, 6.43], [1.01, 2.66, 2.28], [1.81, 0.67, 0.85], [4.11, 0.47, 4.81], [3.3, 3.52, 0.87], [9.25, 6.03, 9.29], [6.57, 5.65, 9.2], [7.07, 0.58, 9.46], [4.95, 5.55, 6.54], [4.56, 0.8, 1.04], [9.65, 7.41, 4.61], [6.5, 3.55, 7.63], [7.95, 3.29, 5.18], [4.15, 2.18, 3.17], [6.26, 1.69, 5.62], [8.59, 2.88, 9.29], [7.12, 10.44, 1.51], [6.76, 7.59, 6.07], [3.7, 7.47, 0.75], [1.57, 9.31, 2.55], [6.15, 2.97, 0.05], [10.43, 4.03, 7.93], [10.11, 7.41, 1.63], [6.87, 10.24, 4.32], [4.09, 2.86, 5.93], [0.97, 7.73, 8.28], [7.94, 5.58, 3.54], [9.9, 0.27, 8.57], [4.19, 9.44, 2.83], [9.6, 9.54, 2.99], [10.03, 4.44, 3.74], [2.81, 4.08, 7.83], [5.06, 5.34, 1.41], [9.55, 1.94, 6.54], [7.4, 8.03, 3.31], [1.85, 2.01, 6.67], [1.1, 5.57, 10.4], [4.4, 2.6, 8.97], [1.99, 5.43, 2.49], [9.23, 1.69, 3.46], [2.26, 6.15, 6.61], [1.51, 7.81, 4.44], [8.9, 3.59, 1.16], [3.92, 7.46, 8.3], [1.61, 8.79, 10.35], [9.67, 10.17, 5.53], [1.7, 0.73, 4.23], [8.99, 8.7, 10.17], [6.62, 7.5, 0.99], [9.09, 8.13, 7.22], [4.16, 9.57, 9.8], [9.75, 0.78, 0.72], [5.95, 4.23, 3.59], [4.31, 0.53, 7.66], [6.83, 2.2, 2.34], [1.76, 9.4, 6.47]]}}, "density": {"method": "The volume that VASP's r²SCAN+rVV10 gave after the learned potential's quench.", "known_error": "It was 4% from the measured density (root mean square) in 45 oxide glasses and dense films.", "g_per_cm3": 8.2}, "thermal_conductivity": {"method": "Calculated by the harmonic theory of Allen and Feldman, in r²SCAN+rVV10 without spin, by our plane-wave PAW DFT code. That relaxed the cell's atoms again at its volume, to 0.003 eV/Å, and found its force constants by perturbation theory, at 500 eV and Γ. They were interpolated to 4×4×4 wavevectors, with the long-ranged forces of the Born charges. A mode's diffusivity sums its couplings to the others by the heat flux, and we gave that sum's delta function a Gaussian's standard deviation of 1.2 meV, which is four spacings of the lower half of the modes. The modes have Bose–Einstein statistics, and the structure is frozen at every temperature. Anharmonicity, the long free paths of sound waves, any electrons' heat and a film's interfaces are left out.", "known_error": "It usually reads low, and it failed its check on films. For about 55 bulk oxide glasses at room temperature, it gave a median 0.8 of the measured value, and 0.65 to 1.1 for eight in ten. About a quarter of those were measured as diffusivities, which we multiplied by our own heat capacities. For 19 oxide and nitride films the median was 0.8 too, but that range was 0.5 to 1.6, and it predicted the changes between one laboratory's films no better than assuming none. In–Zn and In–Ga–Zn oxides read 0.45 to 0.75, and no oxide of Hf or Zr could be checked. Other temperatures are nearly unchecked, and the cold values can be much lower still, as Si₃N₄'s was at 100 K.", "cautions": ["Some of these results are doubtful; see the notes after them."], "at_300_k_w_per_m_k": 0.895, "along_x_y_and_z_at_300_k_w_per_m_k": [0.886, 0.887, 0.912], "by_temperature_w_per_m_k": {"100 K": 0.4, "150 K": 0.575, "200 K": 0.714, "250 K": 0.818, "300 K": 0.895, "400 K": 0.992, "500 K": 1.05, "600 K": 1.08}, "notes_on_the_results": {"cautions": ["In this cell, the Bragg reflections are near or over our limit for a glass, so there may be some crystalline order."]}}, "dielectric_response": {"method": "Perturbation theory in r²SCAN+rVV10 by our DFT code, on a shifted 2×2×2 mesh, with the ions' part from the harmonic modes at Γ. One soft mode can dominate that part in a cell.", "known_error": "These weren't themselves checked against measurements. In 356 oxide cells both constants were a median 2% above those of a method in VASP, whose static constant erred by about 25% against measured oxides. That one was 1.6 to 1.8 times too high for five of nine films with much La or Zr, and only 0.4 to 0.6 of the four highest measured constants, those of Nb₂O₅, SrTa₂O₆, LaLuO₃ and a bismuth borate.", "electronic_dielectric_constant": 4.06, "static_dielectric_constant": 16.4, "mean_born_charges_e": {"Al": 3.1, "Hf": 4.89, "O": -2.36}}, "run_times": ["r²SCAN+rVV10 relaxation, perturbation theory with a field and Allen–Feldman sums in our DFT code (100 atoms): 770 s on 16 vCPUs (AMD EPYC)."]}